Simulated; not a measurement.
{"formula": "Nb2MoCr", "space_group": "P4/mmm", "property": "electric field gradients and quadrupole couplings", "method": {"name": "r²SCAN", "program": "dft", "known_error": "In our tests on 74 crystals, none a known magnet or with a U, 83 quadrupole couplings lay typically 10% from the measured ones, but small ones can be far off, and in four salts with nearly degenerate d orbitals Fe's Mössbauer splittings were mostly 1.6 to 3 times too large."}, "notes": ["The gradients are for atoms at rest. Vzz is the tensor's principal value of largest size. A coupling is the size of eQVzz/h, for the isotope's tabulated quadrupole moment Q (Stone, IAEA, INDC(NDS)-0833, 2021).", "The gradients are those of the magnetic state, whose order, uneven filling of the orbitals or slight distortion can give a site a gradient or an asymmetry that the structure's symmetry forbids. Where it makes a site's atoms differ, the largest is given. An NQR line leaves out the hyperfine field of that order, which would split it.", "The remaining notes are on the crystal's structure and ground state.", "r²SCAN puts the magnetic metals Cr, Fe and Co too low in energy beside many of their compounds, so one that has been made can seem unstable, most of all where that element is among its competing phases.", "r²SCAN can give a metal moments that are too large, or that the real one lacks, and can choose the wrong order."], "caution": "Some of these results are doubtful; see the notes after them.", "values": {"sites": {"Nb": {"Vzz_1e21_V_per_m2": -0.19, "asymmetry": 0.0, "Vzz_axis": "along c", "isotope": "93Nb", "quadrupole_coupling_size_MHz": 1.5, "highest_NQR_line_MHz": 0.25}, "Mo": {"Vzz_1e21_V_per_m2": null}, "Cr": {"Vzz_1e21_V_per_m2": -1.01, "asymmetry": 0.0, "isotope": "53Cr", "quadrupole_coupling_size_MHz": 3.67, "highest_NQR_line_MHz": 1.84}}}, "structure": {"cell": {"a": 3.164, "c": 6.355}, "sites": [["Nb", "2g", 0, 0, 0.2537], ["Mo", "1c", 0.5, 0.5, 0], ["Cr", "1d", 0.5, 0.5, 0.5]], "relaxed_in": "r²SCAN", "starting_structure": "a calculated one from the Alexandria database"}, "ground_state": {"method": "r²SCAN", "program": "dft", "energy_above_hull_meV_per_atom": 114, "magnetic_order": "antiferromagnetic"}, "notes_on_the_results": {"notes": ["In 10²¹ V/m², Vzz comes out as +0.09 (asymmetry 0.00) at Mo. That isn't given as a value, since it changes much with the k-points.", "At Nb, a coarser mesh of k-points changes the gradient by 20%.", "By Löwdin's projections, Nb's d orbitals hold 4.29 electrons, and dxy + dx²−y² − (dxz + dyz)/2 − dz² is −0.01, with z along the axis of Vzz. These counts move charge from anions to cations, so they compare only between sites with like neighbours, and to about 0.03 electron. A positive imbalance makes Vzz more positive, but uneven p orbitals, which aren't counted, often outweigh it.", "At Cr, a coarser mesh of k-points may change the gradient by up to a quarter, or by 0.04 × 10²¹ V/m² where it is small."]}, "run_times": {"this_property": ["r²SCAN single point with electric field gradients, 2 runs (8 atoms, spin-polarised): 24 s (1,452 k-points) and 57 s (3,240 k-points) on 16 vCPUs (AMD EPYC).", "r²SCAN single point (8 atoms, 676 k-points, spin-polarised): 48 s on 4 vCPUs (AMD EPYC).", "Together these used 25 vCPU-minutes."]}}